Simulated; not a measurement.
{"formula": "ScHf3Ir2", "space_group": "Pmc2_1", "property": "orbital make-up of the electronic states", "method": {"name": "r²SCAN, with Löwdin's projections of the states", "program": "our DFT code", "known_error": "In our tests on 61 crystals, our DFT code and VASP agreed within 0.05 eV on a centre and 1 point on a share nine times in ten, but another choice of orbitals often changes a share by 10 to 60% of itself, and typically moves a centre by 0.1 eV, or by 0.3 for an early metal's d and 0.7 for a metal's p."}, "notes": ["Our DFT code projects the states on free atoms' orbitals, made orthogonal by Löwdin's method, and our own script averages over energy, so counts and shares are approximate.", "A shell's centre is the mean energy of the middle 80% of its filled states, over all its element's atoms, and its marks are the means around their 10% and 90% points. Its count includes its share of the bonds, so a formally empty shell has one too.", "Energies are from the Fermi level, and states are counted down to −12 eV, or −17 for Sc 3d and Hf 5d. A shell may have gaps between its marks, so its centre is a mean and needn't be a level. Weight in a distant band can pull a mark far out, and the centre too.", "Densities of states are of both spins, and are converged to about 5%, except beside narrow peaks and in dips. Those at the Fermi level are averaged over about 0.1 eV, so beside a steep edge they take in its tail.", "The rest of the states lies in shells that aren't named, such as most elements' outer s, or in no orbital, as between the atoms. Most metals' empty p shells aren't projected on, so their neighbours' counts and shares take in part of that weight.", "The d shell of Sc is wide enough to take in part of the neighbours' states, so its weight in the filled states and at the Fermi level can be too high.", "These states are calculated without spin–orbit coupling, which would split Hf 5d and Ir 5d."], "values": {"filled_shells": {"Sc 3d": {"electrons_per_atom": 1.8, "centre_eV": -1.94, "lower_mark_eV": -4.2, "upper_mark_eV": -0.2}, "Hf 5d": {"electrons_per_atom": 3.0, "centre_eV": -2.44, "lower_mark_eV": -4.5, "upper_mark_eV": -0.4}, "Ir 5d": {"electrons_per_atom": 7.9, "centre_eV": -3.26, "lower_mark_eV": -4.2, "upper_mark_eV": -2.2}}, "states_at_the_fermi_level_per_eV_per_atom": 0.77, "mean_states_per_eV_per_atom_in_ranges_from_the_fermi_level": {"−1.5 to 0 eV": 0.68, "−0.3 to 0 eV": 0.81, "0 to 0.3 eV": 0.61, "0 to 1.5 eV": 0.73}, "shares_at_the_fermi_level_percent": {"Hf 5d": 51, "Sc 3d": 16, "Ir 5d": 9, "the rest": 24}, "states_at_the_fermi_level_per_eV_per_atom_of_its_element": {"Sc 3d": 0.76, "Hf 5d": 0.78, "Ir 5d": 0.21}}, "structure": {"cell": {"a": 4.5, "b": 8.074, "c": 6.591}, "sites": [["Sc", "2a", 0, 0.0744, 0], ["Hf", "2a", 0, 0.3283, 0.3639], ["Hf", "2b", 0.5, 0.1684, 0.6601], ["Hf", "2b", 0.5, 0.4251, 0.0195], ["Ir", "2a", 0, 0.3421, 0.7654], ["Ir", "2b", 0.5, 0.1648, 0.2607]], "relaxed_in": "r²SCAN", "starting_structure": "a calculated one from the Alexandria database"}, "ground_state": {"method": "r²SCAN", "program": "our DFT code", "energy_above_hull_meV_per_atom": 0, "magnetic_order": "none"}, "notes_on_the_results": {"notes": ["Within 1.5 eV of the Fermi level the density of states, per eV and atom and averaged over about 0.1 eV, is highest (1.36) at the upper end of that range. Within 1.5 eV of the Fermi level it is lowest (0.34) at −1.45 eV."]}, "run_times": {"this_property": ["Our DFT code, r²SCAN single point with density of states (12 atoms, 240 k-points, 1,200-point k-mesh for the density of states): 2.0 min on 16 vCPUs (AMD EPYC)."]}}